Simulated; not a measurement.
{"formula": "PbWO4", "space_group": "I4_1/a", "property": "relaxed structure and ground state", "method": {"name": "optB88-vdW", "program": "VASP 6.6.1", "in_general": "The crystal is relaxed with density functional theory in VASP, a plane-wave PAW code, using optB88-vdW, a nonlocal van der Waals functional, with spin. DFT starts from a learned potential's guess (PET-MAD or PET-OMat) where that lies near the starting structure, and from the starting structure too where the guess goes far. A few collinear magnetic orders are tried wherever a moment survives, and the relaxation keeps the starting symmetry unless such an order lowers it. All this is at 0 K, for perfectly ordered crystals, without zero-point energy, spin–orbit coupling or a Hubbard U. VASP gives the energies, forces and stresses, and our own optimiser moves the atoms and the cell, with the stress corrected for the finite cutoff.", "caveats": ["Spin–orbit coupling, which is left out, may narrow this gap. In our tests on 186 insulators with lead, pooled over methods from PBE and r²SCAN to hybrids and G₀W₀, it took 0.3 eV off the gap in the median, and up to 1.4."]}, "values": {"volume_Å3_per_atom": 15.29, "density_g_per_cm3": 8.24, "formation_energy_eV_per_atom": -2.15, "band_gap_eV": 3.28, "least_direct_gap_eV": 3.38, "magnetic_order": "none"}, "structure": {"origin_choice": 2, "cell": {"a": 5.502, "c": 12.121}, "sites": [["Pb", "4a", 0, 0.25, 0.125], ["W", "4b", 0, 0.25, 0.625], ["O", "16f", 0.142, 0.017, 0.7073]], "relaxed_in": "optB88-vdW", "starting_structure": "a measured one from the Crystallography Open Database", "before_relaxation": {"space_group": "I4_1/a", "origin_choice": 2, "cell": {"a": 5.432, "c": 12.048}, "sites": [["Pb", "4a", 0, 0.25, 0.125], ["W", "4b", 0, 0.25, 0.625], ["O", "16f", 0.1416, 0.0158, 0.7092]]}}, "measured": ["Measured at 290 K: a = 5.432 Å and c = 12.048 Å (Chipaux et al., Journal of Alloys and Compounds, 2001; COD 9009813). The relaxed volume is 3.2% larger. In the measured cell, the relaxed fractional coordinates put every atom within 0.03 Å of its measured place."], "notes_on_the_results": {"notes": ["Relaxed PbWO₄: space group I4_1/a, 12 atoms in the primitive cell, 15.29 Å³ per atom, 8.24 g/cm³", "Neighbours: Pb has 8 O (4 at 2.63 and 4 at 2.65 Å) [PbO₈ triangular dodecahedron]. W has 4 O at 1.80 Å [WO₄ tetrahedron]. O has 1 W at 1.80 Å and 2 Pb at 2.63 and 2.65 Å. The shortest Pb–W distance is 3.89 Å.", "Formation energy: −2.150 eV per atom, from fcc Pb (space group Fm-3m), bcc W (space group Im-3m) and O₂ molecules.", "Magnetism: no moments survive from a start with parallel spins.", "Band gap (optB88-vdW): 3.28 eV, indirect, from a point near k = (0.33, 0.39, 0) to a point near k = (0.48, 0.02, 0). The least direct gap is 3.38 eV, at a point near k = (0.46, 0.01, 0). Spin–orbit coupling, which is left out, may narrow this gap. In our tests on 186 insulators with lead, pooled over methods from PBE and r²SCAN to hybrids and G₀W₀, it took 0.3 eV off the gap in the median, and up to 1.4. Here k is in the reciprocal axes of the conventional cell."]}, "run_times": {"this_calculation": ["VASP, optB88-vdW single point (12 atoms, 32 k-points, spin-polarised, light settings): 7.7 min on 16 vCPUs (AMD EPYC).", "The learned potential PET-OMat, finite-difference Hessian to precondition DFT's relaxation, 2 runs (12 atoms): 7 to 9 s each on 4 vCPUs (AMD EPYC).", "VASP, optB88-vdW relaxation, 2 runs (12 atoms): 3.4 min (32 k-points, 4 steps) and 4.5 min (128 k-points, 3 steps) on 16 vCPUs (AMD EPYC).", "VASP, optB88-vdW single point with band energies (12 atoms, 4×4×4 k-mesh, bands at 71 k-points): 2.3 min on 16 vCPUs (AMD EPYC).", "Together these used 4.8 vCPU-hours."]}}